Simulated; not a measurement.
{"formula": "PbCuAsS3", "space_group": "Pmn2_1", "property": "the electronic and static permittivities, Born charges and optical vibrations at Γ", "method": {"name": "the dielectric response, starting from the crystal as relaxed in r²SCAN0", "program": "our DFT code", "run_in": "r²SCAN0", "by_quantity": ["birefringence: r²SCAN0, of the electrons alone, at long wavelengths; in size", "refractive index: r²SCAN0, of the electrons alone, at long wavelengths"], "in_general": "Perturbation theory gives the electronic permittivity and, except in most magnets, the Born charges. Where it can't take the ground state's functional, another stands in. Harmonic vibrations give the ions' part. Against measurements, r²SCAN's electronic permittivity was typically 5% off (HSE06's 2%), at worst 31% high or 66% low, and the top frequency 3%. Across 120 crystals, r²SCAN's static permittivity was typically 4% off below 20, and 21% above. Our DFT code gives the electrons' response and force constants. A repeat uses VASP. Our own scripts take slopes where runs give only forces or Berry phases, impose symmetry and sum rules, find the modes, and apply Gonze and Lee's formulas.", "caveats": ["Our DFT code calculated the response to a field and the vibrations at Γ by perturbation theory in r²SCAN0, for the relaxed crystal. The force constants come from a coarser k-mesh than usual, and are corrected by the change that r²SCAN shows between the two. The field's k-mesh was a little too coarse. So the response is corrected by two thirds of the change that r²SCAN shows from that mesh to a converged one, since HSE06's electronic permittivity changed by about that share in our tests."]}, "structure": {"cell": {"a": 7.59, "b": 8.166, "c": 8.984}, "sites": [["Pb", "2a", 0, 0.044, 0], ["Pb", "2a", 0, 0.419, 0.3087], ["Cu", "4b", 0.239, 0.2298, 0.7276], ["As", "2a", 0, -0.0007, 0.4648], ["As", "2a", 0, 0.5675, 0.8799], ["S", "2a", 0, 0.2449, 0.5767], ["S", "2a", 0, 0.7174, 0.0937], ["S", "4b", 0.2242, 0.0446, 0.305], ["S", "4b", 0.2266, 0.3989, 0.9356]], "relaxed_in": "r²SCAN0", "starting_structure": "a measured one from the Crystallography Open Database"}, "values": {"electronic_permittivity": 6.88, "static_permittivity": 15.6, "refractive_index": 2.622, "birefringence": 0.137, "lowest_optical_vibration_at_Γ_in_cm⁻¹": 39, "highest_vibration_at_Γ_without_the_longitudinal_shift_in_cm⁻¹": 393, "highest_vibration_at_Γ_with_the_longitudinal_shift_in_cm⁻¹": 394}, "notes_on_the_results": {"notes": ["Our DFT code calculated the response to a field and the vibrations at Γ by perturbation theory in r²SCAN0, for the relaxed crystal. The force constants come from a coarser k-mesh than usual, and are corrected by the change that r²SCAN shows between the two. The field's k-mesh was a little too coarse. So the response is corrected by two thirds of the change that r²SCAN shows from that mesh to a converged one, since HSE06's electronic permittivity changed by about that share in our tests. Uncorrected, its mean is 6.80.", "Electronic permittivity ε∞, with the ions held: 7.23 along a, 6.89 along b and 6.51 along c, with a mean of 6.88. Well below the gap and above the vibrations, the mean gives a refractive index of 2.622, and the birefringence is 0.137.", "Born charges in e, as means over directions, with their range over an element's sites: Pb +3.31 to +3.87, Cu +0.60, As +1.80 to +1.82, S −2.23 to −1.61.", "Static permittivity, with the ions free and the cell held: 18.3 along a, 15.6 along b and 13.0 along c, with a mean of 15.6. Of the 8.76 that the ions add to the mean, 2.53 comes from the vibration at 127 cm⁻¹ (kinetic energy 88% S), 0.93 from that at 58 cm⁻¹ (71% Pb and 11% Cu) and 0.78 from that at 65 cm⁻¹ (45% Pb, 24% Cu, 18% As and 12% S). The lowest vibration that adds 0.1 or more is at 39 cm⁻¹ (60% Pb, 19% S and 17% As), and adds 0.15. The polar vibrations' mean frequency, weighted by what each adds and taken over inverse squares, is 87 cm⁻¹.", "Optical vibrations at Γ, without the longitudinal shift, run from 39 to 393 cm⁻¹, and number 69. The lowest one's kinetic energy is 60% Pb, 19% S and 17% As, and the highest one's 76% S and 24% As. With the field that a long polar wave brings, the highest frequency in any direction is 394 cm⁻¹."]}, "run_times": {"this_calculation": ["Our DFT code, r²SCAN0 DFPT Γ-point phonons with their ground state (24 atoms, 8 k-points): 60 min on 32 vCPUs (AMD EPYC).", "Our DFT code, r²SCAN DFPT Γ-point phonons with their ground state, 2 runs (24 atoms): 7.0 min (8 k-points) and 39 min (54 k-points) on 16 vCPUs (AMD EPYC).", "Our DFT code, r²SCAN0 single point (24 atoms, 3×3×3 k-mesh): 3.2 min on 16 vCPUs (AMD EPYC).", "Our DFT code, r²SCAN0 DFPT permittivity and Born charges with their ground state (24 atoms, 3×3×3 k-mesh): 38 min on 32 vCPUs (Intel Xeon).", "Our DFT code, r²SCAN DFPT permittivity and Born charges with their ground state (24 atoms, 3×3×3 k-mesh): 3.6 min on 16 vCPUs (AMD EPYC).", "Our DFT code, r²SCAN DFPT permittivity and Born charges with their ground state (24 atoms, 54 k-points, 360-point k-mesh for the field's response in a reduced basis): 18 min on 32 vCPUs (Intel Xeon).", "Together these used 76 vCPU-hours."]}}